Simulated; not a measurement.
{"formula": "CaTiIrO6", "space_group": "P-31c", "property": "relaxed structure and formation energy", "method": {"name": "r²SCAN", "program": "dft", "known_error": "On oxides and halides in our tests, it missed measured formation enthalpies by 0.07 eV per atom and volumes by 1% on average. Its competing phases and elements may have used any of our builds. Put on one zero, their energies agreed within 0.13 meV per atom in nine of ten, but about one magnetic run in fifty ended in another state."}, "notes": ["A learned potential took the relaxation's first steps, and DFT finished it. No distortion of lower symmetry was looked for, except any that an order of spins or orbitals brings, so the crystal may be unstable against one.", "The values with spin–orbit coupling rest on a further run, with no atom moved and the spins started along c. All the others leave it out.", "The hull is built from a list of measured and predicted phases of these elements, in the same method. Most of those were relaxed by a learned potential and then loosely by DFT, which in a few left the potential's cell as it was.", "In our tests the cohesive energies of 22 transition metals missed by 0.4 eV per atom on average, and a compound carries its elements' errors in proportion.", "Our list of phases has no other structure of this formula, so none was compared.", "Its gap is called direct or indirect in the zone of the magnetic cell, which is twice as large as the crystal's primitive cell and folds its bands.", "With spin–orbit coupling a gap in r²SCAN is usually too narrow, so it needn't be nearer the real one than the gap without.", "The magnetic orders were compared without spin–orbit coupling, which is strong on Ir, and can change which is lowest.", "r²SCAN can choose the wrong magnetic order, or give one to a crystal that really has none."], "caution": "Some of these results are doubtful; see the notes after them.", "values": {"formation_energy_eV_per_atom": -2.196, "energy_above_hull_meV_per_atom": 39, "cohesive_energy_eV_per_atom": 5.63, "band_gap_eV": 0.85, "gap_is_direct": false, "least_direct_gap_eV": 0.89, "density_g_per_cm3": 5.49, "volume_Å3_per_atom": 12.63, "magnetic_order": "antiferromagnetic", "net_moment_μB_per_formula_unit": 0.0, "formation_energy_with_spin_orbit_eV_per_atom": -2.205, "band_gap_with_spin_orbit_eV": 0.73, "dimensions_of_bonding": 3, "is_polar": false, "nearest_neighbours_Å": {"Ir–O": 1.93, "Ti–O": 1.96, "Ca–O": 2.37}, "neighbours": {"Ca": "6 O at 2.37 Å [CaO₆ octahedron, angles 87 to 93°]", "Ti": "6 O at 1.96 Å [TiO₆ octahedron, angles 80 to 94°]", "Ir": "6 O at 1.93 Å [IrO₆ octahedron, angles 82 to 94°]", "O": "1 Ir at 1.93 Å, 1 Ti at 1.96 Å (Ir–O–Ti 99°) and 1 Ca at 2.37 Å"}, "shortest_distances_of_other_pairs_Å": {"Ti–Ir": 2.96, "Ca–Ti": 3.87, "Ca–Ir": 3.87}, "lowest_mixture_of_other_formulas": [{"formula": "CaTiO3", "space_group": "Pnma", "share_of_atoms": 0.556, "formation_energy_eV_per_atom": -3.447, "structure_is_from": "the Materials Project"}, {"formula": "IrO2", "space_group": "P4_2/mnm", "share_of_atoms": 0.333, "formation_energy_eV_per_atom": -0.949, "structure_is_from": "the Materials Project"}, {"formula": "O2", "space_group": "C2/m", "share_of_atoms": 0.111, "formation_energy_eV_per_atom": -0.028, "structure_is_from": "the Materials Project"}], "energy_above_that_mixture_meV_per_atom": 39}, "structure": {"cell": {"a": 5.121, "c": 10.014}, "sites": [["Ca", "2b", 0, 0, 0], ["Ti", "2c", "1/3", "2/3", 0.25], ["Ir", "2d", "2/3", "1/3", 0.25], ["O", "12i", 0.0049, 0.3695, 0.6443]], "relaxed_in": "r²SCAN", "before_relaxation": {"source": "a calculated one from the Alexandria database", "space_group": "P-31c", "cell": {"a": 5.172, "c": 10.164}, "sites": [["Ca", "2b", 0, 0, 0], ["Ti", "2c", "1/3", "2/3", 0.25], ["Ir", "2d", "2/3", "1/3", 0.25], ["O", "12i", 0.0035, 0.3684, 0.6442]]}}, "notes_on_the_results": {"notes": ["Through its 6 O, Ca shares corners with 6 Ti and 6 Ir. Through its 6 O, Ti shares edges with 3 Ir, and corners with 6 Ca. Through its 6 O, Ir shares edges with 3 Ti, and corners with 6 Ca.", "The formation energy is relative to fcc Ca, ω-Ti (lower in r²SCAN than its usual form), fcc Ir and O₂ molecules.", "The magnetic order is undecided, since the states that were compared may fill their orbitals differently.", "Its band edges weren't searched for again with spin–orbit coupling, so its gap with that may be too wide.", "Without a U, the gap in r²SCAN of a compound with moments on an open d shell can be several times too narrow."]}, "run_times": {"relaxation_and_ground_state": ["The learned potential PET-MAD, first guess at the structure, which DFT may not use (18 atoms): 17 s on 4 vCPUs (AMD EPYC).", "r²SCAN single point, 5 runs (18 atoms): from 13 s (108 k-points, light settings) to 21 s (108 k-points, spin-polarised, light settings) on 4 vCPUs (AMD EPYC), summing to 83 s.", "r²SCAN single point, 6 runs (spin-polarised): from 12 s (18 atoms, 256 k-points) to 52 s (36 atoms, 54 k-points, light settings) on 16 vCPUs, summing to 2.7 min.", "r²SCAN relaxation, 2 runs (spin-polarised): 12 s (18 atoms, 108 k-points, 6 steps) and 47 s (36 atoms, 54 k-points, 5 steps) on 16 vCPUs (AMD EPYC).", "r²SCAN single point with band energies, 4 runs (36 atoms, spin-polarised): from 23 s (36 k-points, bands at 13 k-points) to 94 s (90 k-points, bands at 121 k-points) on 16 vCPUs (AMD EPYC), summing to 3.3 min.", "r²SCAN+SOC single point with band energies (36 atoms, 36 k-points, bands at 13 k-points): 6.4 min on 16 vCPUs (AMD EPYC).", "Together these used 3.7 vCPU-hours."]}}